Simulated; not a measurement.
{"formula": "Dy(OH)3", "space_group": "P6_3/m", "property": "Bader charges", "method": {"name": "r²SCAN, with Bader's analysis of the density", "program": "our DFT code", "known_error": "In our tests on ten compounds of lanthanides with 4f in the core, our DFT code's charge on the lanthanide was 0.03 to 0.08 e higher than VASP's, and no other element's differed by more."}, "notes": ["A Bader charge is not an oxidation state: in a salt it's usually smaller, and in an alloy it also counts how the atoms share the space.", "Our own script averages the atoms' charges, and gives any maximum of the density on a bond between two like atoms of a non-metal or metalloid to those atoms.", "The remaining notes are on the crystal's structure and ground state.", "Dy is calculated as trivalent, with its 4f electrons held in the core, so their moment and levels are left out. Its PAW file is pslibrary's, regenerated with an added f projector that was set by agreement with VASP.", "The gap in r²SCAN is usually too narrow, but the 4f levels that are left out, above all Pr's and Tb's, can really lie inside a wide gap, and make the real one narrower still."], "caution": "The crystal's structure or ground state is in some doubt; see the notes after the results.", "values": {"mean_charges_e": {"Dy": 2.27, "O": -1.3, "H": 0.55}, "mean_basin_volumes_Å3": {"Dy": 12.6, "O": 13.0, "H": 2.7}}, "structure": {"cell": {"a": 6.253, "c": 3.527}, "sites": [["Dy", "2c", "1/3", "2/3", 0.25], ["O", "6h", 0.3955, 0.0837, 0.25], ["H", "6h", 0.2762, 0.1381, 0.25]], "relaxed_in": "r²SCAN", "starting_structure": "a measured one from the Crystallography Open Database"}, "ground_state": {"method": "r²SCAN", "program": "our DFT code", "energy_above_hull_meV_per_atom": 0, "magnetic_order_without_4f_moments": "none"}, "notes_on_the_results": {"notes": ["The remaining notes are on the crystal's structure and ground state.", "Learned potentials relaxed some other structures of this formula and put them higher, and DFT didn't calculate them, so one may still be lower."]}, "run_times": {"this_property": ["Our DFT code, r²SCAN single point with Bader charges (14 atoms, 396 k-points): 12 s on 4 vCPUs (AMD EPYC)."]}}